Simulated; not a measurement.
{"formula": "Sr3Zn3Al", "space_group": "C2/m", "property": "magnetic ground state among collinear orders", "method": {"name": "r²SCAN", "program": "dft", "known_error": "On metals with no moment on V to Ni or in an f shell in our tests, it told rightly whether a magnet has a net moment or is an antiferromagnet in 4 of 7, gave moments to 7 of 18 that have no magnetic order, and made weak magnets' moments several times too large. Its competing phases and elements may have used one too. Put on one zero, their energies agreed within 0.13 meV per atom in nine of ten, but about one magnetic run in fifty ended in another state."}, "caution": "Some of these results are doubtful; see the notes after them.", "values": {"magnetic_order": "ferromagnetic", "kind_of_order_is_decided_in_this_method": false, "net_moment_μB_per_formula_unit": 0.29, "magnetisation_T": 0.017, "spin_polarisation_at_fermi_level_percent": -2, "list_of_orders": [{"order": "parallel spins", "energy_meV_per_magnetic_atom": 0}, {"order": "no moments", "energy_meV_per_magnetic_atom": 4.0}]}, "structure": {"cell": {"a": 11.499, "b": 4.674, "c": 15.745, "beta": 110.76}, "sites": [["Sr", "4i", 0.0384, 0, 0.3901], ["Sr", "4i", 0.104, 0, 0.9212], ["Sr", "4i", 0.2622, 0, 0.2352], ["Zn", "4i", 0.3597, 0, 0.4594], ["Zn", "4i", 0.4074, 0, 0.9204], ["Zn", "4i", 0.4327, 0, 0.7621], ["Al", "4i", 0.2519, 0, 0.6005]], "relaxed_in": "r²SCAN", "starting_structure": "a calculated one from the Alexandria database"}, "ground_state": {"method": "r²SCAN", "program": "dft", "energy_above_hull_meV_per_atom": 13}, "notes_on_the_results": {"notes": ["By their coarse meshes of k-points, the list's energies can be several meV off.", "The polarisation is averaged over about 0.1 eV, and is negative since it favours the minority spin.", "The magnetic order is undecided, since no order with opposed spins was tried. The values are for parallel spins. The moment lies between the atoms. DFT often gives a metal weak moments that the real one lacks, so this one's may not be real.", "This is the lowest state found from two collinear starts. The list's distances and energies, per magnetic atom, are from rougher runs with fewer k-points, on the structure relaxed from parallel spins. With the full k-points, and relaxed only where that promised a gain, the best other state lies 1.4 meV per magnetic atom higher. Most of the moment lies outside the spheres of the atoms that count as magnetic, so these energies aren't couplings between those atoms' spins. The atoms that count as magnetic here are 2/3 of the Sr."]}}